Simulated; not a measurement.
{"formula": "Rb2VI5Br", "space_group": "Fmm2", "property": "relaxed structure and formation energy", "method": {"name": "r²SCAN+U+rVV10 (U = 1 eV on V)", "program": "dft", "known_error": "On oxides and halides with a U in our tests, it missed measured formation enthalpies by 0.03 eV per atom and volumes by 2% on average. Its competing phases and elements may have used any of our builds. Put on one zero, their energies agreed within 0.13 meV per atom in nine of ten, but about one magnetic run in fifty ended in another state."}, "notes": ["A learned potential took the relaxation's first steps, and DFT finished it. No distortion of lower symmetry was looked for, except any that an order of spins or orbitals brings, so the crystal may be unstable against one.", "The values with spin–orbit coupling rest on a further run, with no atom moved and the spins started along c. All the others leave it out.", "The hull is built from a list of measured and predicted phases of these elements, in the same method. Most of those were relaxed by a learned potential and then loosely by DFT, which in a few left the potential's cell as it was.", "The energies of the metals with a U, and of O₂, F₂ and Cl₂, each have a shift that is fitted to measured formation enthalpies.", "A label such as I1 counts that element's sites, in the structure's order.", "The formation energy is relative to bcc Rb, V's fitted energy, solid I₂ and solid Br₂.", "Our list of phases has no other structure of this formula, so none was compared.", "r²SCAN+U+rVV10 can choose the wrong magnetic order, or give one to a crystal that really has none.", "With a U, an order of the d orbitals can distort a crystal far more than it really does."], "caution": "Some of these results are doubtful; see the notes after them.", "values": {"formation_energy_eV_per_atom": -1.048, "energy_above_hull_meV_per_atom": 68, "band_gap_eV": 0.0, "states_at_fermi_level_per_eV_per_atom": 0.4, "unenhanced_sommerfeld_coefficient_mJ_per_K2_per_mol_of_atoms": 0.94, "density_g_per_cm3": 4.6, "volume_Å3_per_atom": 37.59, "magnetic_order": "antiferromagnetic", "kind_of_order_is_decided_in_this_method": false, "net_moment_μB_per_formula_unit": 0.0, "formation_energy_with_spin_orbit_eV_per_atom": -1.046, "band_gap_with_spin_orbit_eV": 0.0, "states_at_fermi_level_with_spin_orbit_per_eV_per_atom": 0.62, "dimensions_of_bonding": 3, "is_polar": true, "nearest_neighbours_Å": {"V–Br": 2.41, "V–I": 2.77, "Rb–I": 3.77}, "neighbours": {"Rb": "10 I at 3.77 to 4.09 Å and 2 Br at 4.09 Å [RbI₁₀Br₂ cuboctahedron]", "V": "1 Br at 2.41 Å and 5 I (2 at 2.77 and 3 at 2.78 Å) [VBrI₅ octahedron, angles 87 to 93°]", "I1": "1 V at 2.78 Å and 4 Rb at 4.09 Å", "I2": "1 V at 2.78 Å and 4 Rb (2 at 3.77 and 2 at 3.79 Å)", "I3": "1 V at 2.77 Å and 4 Rb (2 at 3.90 and 2 at 3.92 Å)", "Br": "1 V at 2.41 Å and 4 Rb at 4.09 Å"}, "lowest_mixture_of_other_formulas": [{"formula": "RbI3", "space_group": "Pnma", "share_of_atoms": 0.444, "formation_energy_eV_per_atom": -0.905, "structure_is_from": "the Materials Project"}, {"formula": "VI2", "space_group": "P-3m1", "share_of_atoms": 0.222, "formation_energy_eV_per_atom": -0.774, "structure_is_from": "the Materials Project"}, {"formula": "RbVBr3", "space_group": "P6_3/mmc", "share_of_atoms": 0.185, "formation_energy_eV_per_atom": -1.558, "structure_is_from": "the Materials Project"}, {"formula": "RbI", "space_group": "Fm-3m", "share_of_atoms": 0.148, "formation_energy_eV_per_atom": -1.71, "structure_is_from": "the Materials Project"}], "energy_above_that_mixture_meV_per_atom": 68}, "structure": {"cell": {"a": 11.199, "b": 11.93, "c": 10.129}, "sites": [["Rb", "8b", 0.25, 0.25, 0], ["V", "4a", 0, 0, 0.2355], ["I", "4a", 0, 0, 0.51], ["I", "8c", 0, 0.2323, 0.249], ["I", "8d", 0.2469, 0, 0.2518], ["Br", "4a", 0, 0, 0.9974]], "relaxed_in": "r²SCAN+U+rVV10 (U = 1 eV on V)", "before_relaxation": {"source": "a calculated one from the Alexandria database", "space_group": "I4mm", "cell": {"a": 8.44, "c": 10.386}, "sites": [["Rb", "4b", 0, 0.5, 0], ["V", "2a", 0, 0, 0.2469], ["I", "2a", 0, 0, 0.5029], ["I", "8c", 0.2334, 0.2334, 0.2492], ["Br", "2a", 0, 0, 0.0138]]}}, "notes_on_the_results": {"notes": ["The states at the Fermi level are averaged over about 0.1 eV. Its bands overlap so little that this average may be what gives it most of them, so they and the Sommerfeld coefficient are only rough.", "The crystal's relaxation began in space group I4mm with 9 atoms in the primitive cell, and didn't keep that symmetry.", "The magnetic order is undecided, since the orders that were compared may have ended in different structures or states.", "Against the structure on which the magnetic orders were first compared, the lowest one's relaxation strains the crystal by up to 4.8% and shifts atoms by up to 0.12 Å.", "Occupations of the d shells' natural orbitals, out of 1 for each spin, with U = 1 eV on V: V, majority 1.00, 0.77, 0.47, 0.36, 0.18 and minority 0.29, 0.27, 0.10, 0.08, 0.06.", "The electrons with a U may settle in several states, and this is the lowest that a search found in this cell. The orbitals with a U have less symmetry than the starting structure, and the atoms were free to follow.", "Any gap is under 0.05 eV, as the valence and conduction bands touch or nearly do. They are at most 0.04 eV apart.", "Spin–orbit coupling's change in the states at the Fermi level is so large that it may come from a sharp peak in the density of states, and is then unreliable.", "The crystal comes out as a metal with its U, which suits insulators: a U favours moments, and an order of charges or orbitals that would open a gap can be missed."]}, "run_times": {"relaxation_and_ground_state": ["The learned potential PET-OMat, first guess at the structure, which DFT may not use (9 atoms): 7 s on 4 vCPUs (Intel Xeon).", "r²SCAN+U+rVV10 single point, 14 runs (9 atoms): from 12 s (3×3×3 k-mesh, spin-polarised) to 65 s (128 k-points, spin-polarised) on 4 vCPUs, summing to 8.2 min.", "r²SCAN+U+rVV10 single point, 11 runs (spin-polarised, light settings): from 6 s (9 atoms, 105 k-points) to 98 s (36 atoms, 32 k-points) on 16 vCPUs, summing to 5.9 min.", "r²SCAN+U+rVV10 search for the lowest filling of the orbitals, 3 runs (spin-polarised, light settings): from 62 s (18 atoms, 4 k-points) to 4.8 min (9 atoms, 2×2×2 k-mesh) on 4 vCPUs (Intel Xeon), summing to 9.3 min.", "r²SCAN+U+rVV10 relaxation, 8 runs (spin-polarised): from 9 s (9 atoms, 5×5×5 k-mesh, 3 steps) to 2.5 min (18 atoms, 64 k-points, 16 steps) on 16 vCPUs, summing to 8.3 min.", "r²SCAN+U+rVV10 single point (18 atoms, 32 k-points, spin-polarised, light settings): 85 s on 16 vCPUs (Intel Xeon).", "r²SCAN+U+rVV10 single point, 2 runs (18 atoms, 8 k-points, spin-polarised, light settings): 84 to 98 s each on 4 vCPUs (Intel Xeon).", "r²SCAN+U+rVV10 single point with band energies (18 atoms, 64 k-points, bands at 92 k-points, spin-polarised): 2.5 min on 16 vCPUs (Intel Xeon).", "r²SCAN+U+rVV10 single point with density of states (18 atoms, 32 k-points, 256-point k-mesh for the density of states, spin-polarised): 47 s on 16 vCPUs (AMD EPYC).", "r²SCAN+U+rVV10+SOC single point with density of states (18 atoms, 32 k-points, 256-point k-mesh for the density of states): 59 s on 16 vCPUs (AMD EPYC).", "Together these used 6.7 vCPU-hours."]}}